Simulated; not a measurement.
{"formula": "Ti2NiPt2CuAl2", "space_group": "P-4m2", "property": "relaxed structure and formation energy", "method": {"name": "r²SCAN", "program": "dft", "known_error": "On magnetic metals in our tests, it missed measured formation enthalpies by 0.08 eV per atom and volumes by 2% on average. Its competing phases and elements may have used any of our builds. Put on one zero, their energies agreed within 0.13 meV per atom in nine of ten, but about one magnetic run in fifty ended in another state."}, "notes": ["A learned potential took the relaxation's first steps, and DFT finished it. No distortion of lower symmetry was looked for, except any that an order of spins or orbitals brings, so the crystal may be unstable against one.", "The values with spin–orbit coupling rest on a further run, with no atom moved and the spins started along c. All the others leave it out.", "The hull is built from a list of measured and predicted phases of these elements, in the same method. Most of those were relaxed by a learned potential and then loosely by DFT, which in a few left the potential's cell as it was.", "In our tests the cohesive energies of 22 transition metals missed by 0.4 eV per atom on average, and a compound carries its elements' errors in proportion.", "The states at the Fermi level are averaged over about 0.1 eV.", "A label such as Pt1 counts that element's sites, in the structure's order.", "The formation energy is relative to ω-Ti (lower in r²SCAN than its usual form), ferromagnetic fcc Ni, fcc Pt, fcc Cu and fcc Al.", "Our list of phases has no other structure of this formula, so none was compared."], "caution": "Some of these results are doubtful; see the notes after them.", "values": {"formation_energy_eV_per_atom": -0.8, "energy_above_hull_meV_per_atom": 9, "cohesive_energy_eV_per_atom": 5.36, "band_gap_eV": 0.0, "states_at_fermi_level_per_eV_per_atom": 0.54, "unenhanced_sommerfeld_coefficient_mJ_per_K2_per_mol_of_atoms": 1.27, "density_g_per_cm3": 9.74, "volume_Å3_per_atom": 14.1, "magnetic_order": "antiferromagnetic", "kind_of_order_is_decided_in_this_method": false, "net_moment_μB_per_formula_unit": 0.0, "formation_energy_with_spin_orbit_eV_per_atom": -0.796, "band_gap_with_spin_orbit_eV": 0.0, "states_at_fermi_level_with_spin_orbit_per_eV_per_atom": 0.53, "dimensions_of_bonding": 3, "is_polar": false, "nearest_neighbours_Å": {"Ti–Ni": 2.62, "Ti–Pt": 2.62, "Ni–Al": 2.63, "Pt–Al": 2.63, "Cu–Al": 2.64}, "neighbours": {"Ti": "2 Ni at 2.62 Å, 4 Pt (2 at 2.62 and 2 at 2.65 Å), 2 Cu at 2.65 Å and 6 Al (1 at 2.97, 1 at 3.04 and 4 at 3.06 Å)", "Ni": "4 Ti at 2.62 Å, 4 Al at 2.63 Å and 6 Pt (2 at 3.00 and 4 at 3.06 Å)", "Pt1": "4 Ti at 2.62 Å, 4 Al at 2.63 Å, 2 Cu at 3.00 Å and 4 Ni at 3.06 Å", "Pt2": "4 Al at 2.64 Å, 4 Ti at 2.65 Å, 2 Ni at 3.00 Å and 4 Cu at 3.06 Å", "Cu": "4 Al at 2.64 Å, 4 Ti at 2.65 Å and 6 Pt (2 at 3.00 and 4 at 3.06 Å)", "Al": "2 Ni at 2.63 Å, 4 Pt (2 at 2.63 and 2 at 2.64 Å), 2 Cu at 2.64 Å and 6 Ti (1 at 2.97, 1 at 3.04 and 4 at 3.06 Å)"}, "lowest_mixture_of_other_formulas": [{"formula": "TiPtCuAl", "space_group": "F-43m", "share_of_atoms": 0.5, "formation_energy_eV_per_atom": -0.77, "structure_is_from": "OQMD"}, {"formula": "Ni2TiAl", "space_group": "Fm-3m", "share_of_atoms": 0.25, "formation_energy_eV_per_atom": -0.636, "structure_is_from": "the Materials Project"}, {"formula": "PtAl", "space_group": "P2_13", "share_of_atoms": 0.125, "formation_energy_eV_per_atom": -1.11, "structure_is_from": "the Materials Project"}, {"formula": "TiPt", "space_group": "P2_1/m", "share_of_atoms": 0.125, "formation_energy_eV_per_atom": -1.005, "structure_is_by_analogy": true}], "energy_above_that_mixture_meV_per_atom": 9}, "structure": {"cell": {"a": 4.334, "c": 6.008}, "sites": [["Ti", "2g", 0, 0.5, 0.245], ["Ni", "1a", 0, 0, 0], ["Pt", "1b", 0.5, 0.5, 0], ["Pt", "1d", 0, 0, 0.5], ["Cu", "1c", 0.5, 0.5, 0.5], ["Al", "2g", 0, 0.5, 0.7506]], "relaxed_in": "r²SCAN", "before_relaxation": {"source": "a calculated one from the Open Quantum Materials Database", "space_group": "P-4m2", "cell": {"a": 4.329, "c": 6.116}, "sites": [["Ti", "2g", 0, 0.5, 0.2441], ["Ni", "1a", 0, 0, 0], ["Pt", "1b", 0.5, 0.5, 0], ["Pt", "1d", 0, 0, 0.5], ["Cu", "1c", 0.5, 0.5, 0.5], ["Al", "2g", 0, 0.5, 0.7521]]}}, "notes_on_the_results": {"notes": ["The magnetic order is undecided, since the lowest states are too close to rank with confidence. Only some starts reach its moments, and DFT often gives such a metal moments that the real one lacks, so this one's may not be real."]}, "run_times": {"relaxation_and_ground_state": ["The learned potential PET-OMat, first guess at the structure, which DFT may not use (8 atoms): 15 s on 4 vCPUs (AMD EPYC).", "r²SCAN single point, 11 runs: from 9 s (8 atoms, 256 k-points, light settings) to 77 s (16 atoms, 128 k-points, spin-polarised, light settings) on 4 vCPUs (AMD EPYC), summing to 6.2 min.", "r²SCAN single point (16 atoms, 384 k-points, spin-polarised): 50 s on 16 vCPUs (AMD EPYC).", "r²SCAN relaxation, 3 runs (spin-polarised): from 13 s (8 atoms, 360 k-points, 4 steps) to 79 s (16 atoms, 384 k-points, 6 steps) on 16 vCPUs (AMD EPYC), summing to 1.8 min.", "r²SCAN single point with band energies (16 atoms, 384 k-points, bands at 121 k-points, spin-polarised): 44 s on 16 vCPUs (AMD EPYC).", "r²SCAN single point with density of states (16 atoms, 147 k-points, 1,176-point k-mesh for the density of states, spin-polarised): 43 s on 16 vCPUs (AMD EPYC).", "r²SCAN+SOC single point with density of states (16 atoms, 147 k-points, 1,176-point k-mesh for the density of states): 80 s on 16 vCPUs (AMD EPYC).", "Together these used 1.9 vCPU-hours."]}}